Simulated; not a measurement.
{"step": "Ni(EtCp)2* → Ni(cyclo[C(CHCH3)CHCHCHCH])(EtCp)* + H*", "covered_by": "H*, 18 in the cell, or 11.0 a nm²", "abbreviations": {"EtCp": "ethylcyclopentadienyl, C7H9"}, "face": "NiAl(110)", "about": "Part of a network of reactions for the thermal atomic layer deposition of NiAl on itself. The slab was cut from the crystal at rev-vdW-DF2's lattice (a = 2.881 Å), and is 6.2 Å thick, with its lowest 50% of atoms held and Al and Ni outermost. In rev-vdW-DF2 it had the lowest surface energy of 8 endings of 5 low-index faces that aren't polar, each in its smallest cell, at chemical potentials midway between those of the film's equilibria with its two neighbouring solids. In rev-vdW-DF2's tests of this slab with Cl, CO and an adatom, a finer k-mesh than the energies' moved an energy of adsorption by up to 0.02 eV (1.2%), a wider cell (where the site was the same) by 0.01 eV (1.1%), and more held layers by 0.04 eV (2.9%), where the percentages are of those energies' mean size.", "method": "Plane-wave PAW DFT in our DFT code. rev-vdW-DF2 made the structures and vibrations, from starts that learned potentials proposed, and r²SCAN+rVV10, optB88-vdW and RPBE are single points on those structures. optB88-vdW is close kin to rev-vdW-DF2, so their agreement shows little. RPBE has no dispersion, so it binds large fragments too weakly, to the slab and to each other. A star marks what is adsorbed. Energies are electronic, with no zero-point energy unless they say so. PET-MAD ran with D3 dispersion. The slab is Al56Ni56, with its lowest 56 atoms held, in a cell of 1.64 nm² by 27.5 Å, with a dipole correction. Its k-mesh is 2×2 shifted for structures and 3×3 for energies, which are extrapolated from a Gaussian smearing of 0.2 eV. Each energy had a search for lower electronic states. rev-vdW-DF2's also tested for a magnet, and the other methods have spin only where it found one. In a bond or a structure the slab's atoms are marked (s) and the layer's (l), and z is from the slab's highest atom under the layer alone. Atoms count as bonded within 1.22 times the sum of their covalent radii plus 0.1 Å, and hollows of different stacking aren't told apart. Wavenumbers are with the slab held still, so by the reduced mass the stretch of a bond to one of its atoms is too low, by up to about half where that atom is much the lighter. The layer is held still too, so the stretch of a heavy atom's bond to one of its light atoms can be several times too low. The layer's copies are spectators, and whatever the equation names is added to them. Every structure has that same count, which stay whole on the slab but are arranged anew, and its energy is taken against the layer alone, as its own search arranged it, which needn't be the lowest way. What is added can squeeze the spectators into the rest of a small cell, which can cost more than on a wide face at this coverage. Only a metal atom that is added, bare or in a complex, may bond to spectators, and not if one of its ligands is their like. Any other bond to one counts as another species, and so as another step. Whether such a layer would form, or last at a process's temperature, isn't tested here. Each reactant and product is at its lowest found, in a cell of its own with the whole layer. But Ni(EtCp)2* was sought by landing the free molecule, so a lower form may lie behind a barrier. A path may pass through such a form, and the values still count from the given one.", "the_layer_alone_in_rev-vdW-DF2": {"copies_by_their_bonds": {"H to 1 Al and 2 Ni": 13, "H to 1 Al and 1 Ni": 3, "H to 2 Al and 1 Ni": 2}}, "search": "The learned potential PET-MAD began 18 scans and 40 guesses with the bonds half made, tried tops in 64 further arrangements of the spectators, and refined the lowest. DFT tried 3 of its lowest paths, and a lower one may exist. Moves between sites, of the spectators too, are taken to be faster than the step.", "known_errors": ["Against 15 barriers of small molecules on Ru, Rh, Ir and NiAl, derived from measurements (three are those of functionals that match molecular beams, one of them RPBE), the mean absolute error was 0.41 eV (46% of the mean size) in rev-vdW-DF2, 0.50 (55%) in r²SCAN+rVV10, 0.35 (39%) in optB88-vdW and 0.16 (18%) in RPBE. On average rev-vdW-DF2 put the 7 from the gas 0.56 eV (77%) too low, the 5 splittings on the surface 0.29 eV (31%) too low and the 3 recombinations 0.28 eV (22%) too high. In rev-vdW-DF2, 29 differences between them of over 0.2 eV (0.87 on average) were 58% off, and 86% had the right sign. So rev-vdW-DF2 missed our pass mark (0.2 eV and 25%, with differences under 50% off and 85% right in sign). RPBE met it. Trends between faces are barely tested. No measured case had a halogen, a precursor or a large ligand, or was on Mo or a silicide.", "In all 26 whole reactions that were checked against tabulated enthalpies (of metal halides, carbonyls and RuO₄), all four methods put the way from the gaseous precursor to the film too far uphill, by a mean 1.6 to 1.9 eV a molecule (47% to 57% of the mean size). Their spread doesn't show this error, and how it's shared among the steps is unknown.", "That check is of clean faces. Among spectators only two values were checked, water's binding among O on Ru and CO's barrier to burning among O on Rh (with 0.44 of a layer, against the measured 0.5), and the mean absolute error was 0.18 eV (20% of the mean size) in rev-vdW-DF2, 0.33 (37%) in r²SCAN+rVV10, 0.18 (21%) in optB88-vdW and 0.27 (30%) in RPBE. These are too few for a pass.", "A lower arrangement may exist. A fragment that is no step's reactant has seldom had such a start.", "Of 161 random states and tops on covered faces, a search twice as long from another seed found one lower by over 0.1 eV for 29 (18%), by 1.12 eV at most, and only a higher one for 25. It found one for 1 of the 2 that had none.", "In 14 random cases with no spin in the narrower cells, VASP's r²SCAN+rVV10 gave the saddles' heights over their two ends within 0.008 eV of this program's on average (1.0% of their mean size), and 0.04 eV at worst."], "outcome": "The top is a saddle that was converged on DFT's forces, with a negative curvature along its mode. DFT relaxations from its two sides gave the structures before and after it. Those could stop at 0.05 eV/Å, so either may be a shelf and no true minimum.", "top_above_the_reactants_eV": {"covered": {"rev-vdW-DF2": 1.16, "r²SCAN+rVV10": 1.36, "optB88-vdW": 1.14, "RPBE": 1.43, "range": "0.29 eV, 23% of their mean size (0.22 eV without RPBE)"}, "clean": {"rev-vdW-DF2": 0.87, "r²SCAN+rVV10": 1.11, "optB88-vdW": 0.95, "RPBE": 1.22}}, "top_above_the_free_molecule_eV": {"covered": {"rev-vdW-DF2": 0.25, "r²SCAN+rVV10": 0.46, "optB88-vdW": 0.08, "RPBE": 1.7, "range": "1.62 eV, 260% of their mean size (0.38 eV without RPBE)", "signs": "agree"}, "clean": {"rev-vdW-DF2": -0.17, "r²SCAN+rVV10": 0.09, "optB88-vdW": -0.19, "RPBE": 1.39}}, "rise_of_the_top_from_the_clean_face_eV": {"rev-vdW-DF2": 0.42, "r²SCAN+rVV10": 0.37, "optB88-vdW": 0.27, "RPBE": 0.3, "range": "0.15 eV, 44% of their mean size (0.15 eV without RPBE)", "signs": "agree"}, "rates": {"about": "By transition-state theory, at kT/h over the highest in free energy of the top and the two sides, with no tunnelling, diffusion or count of equivalent paths. Where two fragments meet, a constant is per site, and is to be multiplied by both coverages. The adsorbate's atoms vibrate harmonically on a rigid slab, with imaginary modes and those under 50 cm⁻¹ raised to that, which understates the entropy of what is loosely bound. They leave out the layer's own vibrations and the entropy of its arrangements. The products apart have no energy here, so no rise to them is counted.", "°C": [200, 300, 400], "forward": {"rev-vdW-DF2_zero_point_change_to_the_top_eV": -0.19, "rev-vdW-DF2_prefactor_over_the_top_at_300_°C_per_s": "1.6e+12", "log10_rate_constant_per_s": {"rev-vdW-DF2": [1.8, 3.7, 5.0], "r²SCAN+rVV10": [-0.3, 1.9, 3.5], "optB88-vdW": [2.0, 3.8, 5.1], "RPBE": [-1.0, 1.3, 3.0], "range": [3.0, 2.5, 2.1], "range_without_RPBE": [2.3, 1.9, 1.6]}}, "from_the_gas": {"about": "Of an ideal gas that is trapped at every collision, and then either leaves or takes this step, on 15 sites a nm². It assumes a free way to where the path begins, which may be a ready hole in the layer, so the real chance may be orders of magnitude lower.", "collisions_per_site_and_s_at_10_Pa": [5200.0, 4700.0, 4300.0], "log10_chance_per_collision_if_the_way_in_is_free": {"rev-vdW-DF2": [-8.0, -7.6, -7.3], "r²SCAN+rVV10": [-10.2, -9.4, -8.9], "optB88-vdW": [-6.2, -6.1, -6.0], "RPBE": [-23.4, -20.3, -18.1], "range": [17.2, 14.2, 12.1], "range_without_RPBE": [4.0, 3.3, 2.9]}}}, "in_rev-vdW-DF2": {"apart": {"Ni(EtCp)2*": "no bond to the slab", "H*": "H to 1 Al and 2 Ni"}, "along_the_path": {"before": {"eV_against_the_top_on_the_structures_mesh": -1.02, "parting_C6–H7_Å": 1.11, "bonded": "it lies clear of the slab"}, "top": {"eV_against_the_top_on_the_structures_mesh": 0.0, "parting_C6–H7_Å": 1.74, "bonded": "H to 1 Al and 1 Ni"}, "after": {"eV_against_the_top_on_the_structures_mesh": -0.19, "parting_C6–H7_Å": 2.69, "bonded": "H to 1 Al and 1 Ni"}}, "at_the_top": {"bonds_to_the_slab_Å": {"H7–Ni(s)": [1.7], "H7–Al(s)": [1.98]}, "own_bonds_Å": {"C2–C6": 1.5, "Ni1–C9": 2.33, "C6–C9": 1.4, "Ni1–C10": 2.16, "C9–C10": 1.46, "Ni1–C12": 2.05, "C10–C12": 1.42, "Ni1–C14": 2.06, "C12–C14": 1.44, "Ni1–C16": 2.19, "C9–C16": 1.45, "C14–C16": 1.42, "C18–C22": 1.53, "Ni1–C25": 2.13, "C22–C25": 1.5, "Ni1–C26": 2.16, "C25–C26": 1.43, "Ni1–C28": 2.16, "C26–C28": 1.42, "Ni1–C30": 2.13, "C28–C30": 1.43, "Ni1–C32": 2.11, "C25–C32": 1.44, "C30–C32": 1.43}, "bader_charge_e": -0.08, "bader_charges_e": {"Ni1": 0.65, "C2": 0.04, "C6": -0.03, "C9": -0.04, "C10": -0.14, "C12": -0.1, "C14": -0.1, "C16": -0.1, "C18": 0.03, "C22": 0.07, "C25": -0.09, "C26": -0.11, "C28": -0.1, "C30": -0.11, "C32": -0.12}, "work_function_eV": {"the_layer_alone": 4.53, "with_it": 3.66}, "moment_of_the_cell_μB": 0.91, "wavenumbers_cm-1": "650i 28 36 40 48 61 62 67 99 108 143 152 164 195 200 221 228 242 254 258 305 326 389 412 421 459 525 555 577 593 622 656 717 759 764 769 781 800 802 817 828 850 853 860 879 884 891 961 968 999 1014 1020 1031 1033 1036 1042 1044 1057 1063 1077 1181 1192 1219 1249 1252 1287 1301 1325 1331 1346 1358 1365 1373 1395 1404 1424 1428 1435 1444 1454 1459 1514 2901 2907 2943 2950 2971 3008 3009 3014 3027 3119 3125 3130 3136 3138 3144 3148 3154", "to_the_nearest_spectators_Å": ["H7–H(l) 2.37", "H13–H(l) 2.42", "H8–H(l) 2.52"], "structure_Å": "Ni1 0.00 0.00 4.98; C2 -2.40 -3.00 3.37; H3 -1.58 -3.73 3.19; H4 -3.31 -3.41 2.91; H5 -2.56 -2.95 4.46; C6 -2.07 -1.65 2.82; H7 -2.07 -2.04 1.12; H8 -2.92 -0.97 2.67; C9 -0.84 -1.04 3.07; C10 -0.52 0.38 2.92; H11 -1.24 1.15 2.63; C12 0.85 0.59 3.22; H13 1.38 1.53 3.15; C14 1.41 -0.67 3.63; H15 2.44 -0.85 3.91; C16 0.38 -1.64 3.58; H17 0.49 -2.69 3.86; C18 -1.35 3.55 4.77; H19 -2.07 4.26 4.35; H20 -0.68 4.11 5.44; H21 -0.75 3.15 3.94; C22 -2.07 2.43 5.52; H23 -2.80 1.94 4.85; H24 -2.68 2.87 6.34; C25 -1.18 1.38 6.11; C26 0.19 1.52 6.50; H27 0.79 2.42 6.39; C28 0.65 0.28 7.02; H29 1.65 0.06 7.38; C30 -0.44 -0.65 6.96; H31 -0.41 -1.69 7.27; C32 -1.56 0.03 6.40; H33 -2.54 -0.41 6.21; Al(s) -1.81 -0.63 -0.25; Ni(s) -2.09 -3.05 -0.25; H(l) -2.96 -4.19 0.66; H(l) 2.27 1.42 0.89; H(l) -2.80 0.61 0.71"}}, "notes": ["In RPBE the reactant lies above the free molecule at this structure, so barriers and rates from that state mean little there."], "run_times": ["a search for a fragment's layers with the learned potential PET-MAD (151 atoms): 2,914 s on 16 vCPUs (AMD EPYC).", "anneals by molecular dynamics, and relaxations with a learned potential, and not DFT (130 atoms): 34 s on one shared H100.", "relaxations with a learned potential, and not DFT (130 atoms): 1 s on one shared H100.", "rev-vdW-DF2 relaxation of a slab in our DFT code, 4 runs (130 atoms): 80 to 413 s each on 16 vCPUs (AMD EPYC, Intel Xeon).", "rev-vdW-DF2 single point on a slab in our DFT code, with a search for lower electronic states, 3 runs (130 atoms): 43 to 1,575 s each on 16 vCPUs (AMD EPYC, Intel Xeon).", "a search for a fragment's poses with the learned potential PET-MAD (145 atoms): 639 s on 16 vCPUs (AMD EPYC).", "a search for a step's saddles with the learned potential PET-MAD, 2 runs (145 to 163 atoms): 1,215 to 2,789 s each on 16 vCPUs (AMD EPYC).", "a search for a fragment's poses among spectators with the learned potential PET-MAD (163 atoms): 714 s on 16 vCPUs (Intel Xeon).", "rev-vdW-DF2 search for a saddle and its ends in our DFT code, with the learned potential PET-MAD choosing the steps (163 atoms): 5,273 s on 16 vCPUs (Intel Xeon).", "r²SCAN+rVV10 single point on a slab in our DFT code, with a search for lower electronic states (130 atoms): 519 s on 16 vCPUs (Intel Xeon).", "optB88-vdW single point on a slab in our DFT code, with a search for lower electronic states (130 atoms): 133 s on 16 vCPUs (Intel Xeon).", "RPBE single point on a slab in our DFT code, with a search for lower electronic states (130 atoms): 71 s on 16 vCPUs (AMD EPYC).", "rev-vdW-DF2 single point on a slab in our DFT code, with a search for lower electronic states (163 atoms): 464 s on 32 vCPUs (Intel Xeon).", "r²SCAN+rVV10 single point on a slab in our DFT code, with a search for lower electronic states (163 atoms): 323 s on 32 vCPUs (AMD EPYC).", "optB88-vdW single point on a slab in our DFT code, with a search for lower electronic states (163 atoms): 376 s on 32 vCPUs (Intel Xeon).", "RPBE single point on a slab in our DFT code, with a search for lower electronic states (163 atoms): 179 s on 32 vCPUs (AMD EPYC).", "rev-vdW-DF2 force constants of an adsorbate by finite differences in our DFT code, 6 runs (163 atoms): 1,867 to 3,736 s each on 16 vCPUs (AMD EPYC, Intel Xeon)."]}